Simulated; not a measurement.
{"formula": "HfZr3Ni2", "space_group": "Fmm2", "property": "orbital make-up of the electronic states", "method": {"name": "r²SCAN, with Löwdin's projections of the states", "program": "our DFT code", "known_error": "In our tests on 61 crystals, our DFT code and VASP agreed within 0.05 eV on a centre and 1 point on a share nine times in ten, but another choice of orbitals often changes a share by 10 to 60% of itself, and typically moves a centre by 0.1 eV, or by 0.3 for an early metal's d and 0.7 for a metal's p."}, "notes": ["Our DFT code projects the states on free atoms' orbitals, made orthogonal by Löwdin's method, and our own script averages over energy, so counts and shares are approximate.", "A shell's centre is the mean energy of the middle 80% of its filled states, over all its element's atoms, and its marks are the means around their 10% and 90% points. Its count includes its share of the bonds, so a formally empty shell has one too.", "Energies are from the Fermi level, and states are counted down to −12 eV, or −17 for Hf 5d and Zr 4d. A shell may have gaps between its marks, so its centre is a mean and needn't be a level. Weight in a distant band can pull a mark far out, and the centre too.", "Densities of states are of both spins, and are converged to about 5%, except beside narrow peaks and in dips. Those at the Fermi level are averaged over about 0.1 eV, so beside a steep edge they take in its tail.", "The rest of the states lies in shells that aren't named, such as most elements' outer s, or in no orbital, as between the atoms. Most metals' empty p shells aren't projected on, so their neighbours' counts and shares take in part of that weight.", "These states are calculated without spin–orbit coupling, which would split Hf 5d."], "structure": {"cell": {"a": 5.224, "b": 8.892, "c": 9.376}, "sites": [["Hf", "4a", 0, 0, 0], ["Zr", "4a", 0, 0, 0.3239], ["Zr", "8c", 0, 0.1655, 0.6618], ["Ni", "8b", 0.25, 0.25, 0.4129]], "relaxed_in": "r²SCAN", "starting_structure": "a calculated one from the Open Quantum Materials Database"}, "values": {"filled_shells": {"Hf 5d": {"electrons_per_atom": 3.1, "centre_eV": -1.7, "lower_mark_eV": -3.6, "upper_mark_eV": -0.3}, "Zr 4d": {"electrons_per_atom": 3.2, "centre_eV": -1.6, "lower_mark_eV": -3.6, "upper_mark_eV": -0.3}, "Ni 3d": {"electrons_per_atom": 8.8, "centre_eV": -2.36, "lower_mark_eV": -3.3, "upper_mark_eV": -1.2}}, "states_at_the_fermi_level_per_eV_per_atom": 0.85, "mean_states_per_eV_per_atom_in_ranges_from_the_fermi_level": {"−1.5 to 0 eV": 1.06, "−0.3 to 0 eV": 1.12, "0 to 0.3 eV": 0.83, "0 to 1.5 eV": 0.99}, "shares_at_the_fermi_level_percent": {"Zr 4d": 51, "Hf 5d": 18, "Ni 3d": 13, "the rest": 18}, "states_at_the_fermi_level_per_eV_per_atom_of_its_element": {"Hf 5d": 0.93, "Zr 4d": 0.86, "Ni 3d": 0.34}}, "ground_state": {"method": "r²SCAN", "program": "our DFT code", "energy_above_hull_meV_per_atom": 11, "magnetic_order": "none"}, "notes_on_the_results": {"notes": ["Within 1.5 eV of the Fermi level the density of states, per eV and atom and averaged over about 0.1 eV, is highest (1.62) at −0.50 eV. It stays above half of that from −0.97 to +0.03 eV. Within 1.5 eV of the Fermi level it is lowest (0.58) at −1.10 eV."]}, "run_times": {"this_property": ["Our DFT code, r²SCAN single point with density of states (6 atoms, 9×9×9 k-mesh, 16×16×16 k-mesh for the density of states): 40 s on 16 vCPUs (AMD EPYC)."]}}